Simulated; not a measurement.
{"formula": "CdAu2Br8", "space_group": "C2/c", "property": "Mössbauer parameters", "of": {"nucleus": "197Au"}, "method": {"name": "r²SCAN+rVV10", "program": "dft", "known_error": "Those of linear gold(I) were 11 to 38% too small, and those of square-planar gold(III) up to 1.9 mm/s off, most of all where the measured one is near zero."}, "notes": ["Spin–orbit coupling is left out, which can move the gradients at and beside Au. In our tests it moved some heavy elements' by next to nothing, and Bi's in Bi₂Se₃ by over half.", "The remaining notes are on the crystal's structure and ground state.", "In our tests on compounds of Rh, Ir, Pd, Pt or Au with oxygen or a halogen, the gap in r²SCAN+rVV10 was typically 30 to 50% narrower than HSE06's, which may itself be too wide."], "values": {"sites": {"Au": {"isomer_shift_mm_per_s": null, "quadrupole_splitting_mm_per_s": 0.24, "Vzz_1e21_V_per_m2": 2.12, "asymmetry": 0.56, "Vzz_axis": "towards a neighbouring Br"}}}, "structure": {"cell": {"a": 17.888, "b": 7.794, "c": 12.867, "beta": 131.47}, "sites": [["Cd", "4e", 0, 0.2642, 0.25], ["Au", "8f", 0.2437, 0.4044, 0.3602], ["Br", "8f", 0.0894, 0.2976, 0.1391], ["Br", "8f", 0.1033, 0.0184, 0.9203], ["Br", "8f", 0.15, 0.4955, 0.4305], ["Br", "8f", 0.1613, 0.1996, 0.7005]], "relaxed_in": "r²SCAN+rVV10", "starting_structure": "a guess, made by putting other elements into another crystal's structure, and relaxing or resizing it with learned potentials"}, "ground_state": {"method": "r²SCAN+rVV10", "program": "dft", "energy_above_hull_meV_per_atom": 0, "magnetic_order": "none"}, "notes_on_the_results": {"notes": ["The parameters are for atoms at rest. Velocities are for the γ ray of 77.3 keV. The splitting has the sign of eQVzz, for the ground level's tabulated quadrupole moment Q of +547 mb (Stone, IAEA, INDC(NDS)-0833, 2021).", "At Au the isomer shift comes out as +0.38 mm/s.", "By Löwdin's projections in the DFT code, Au's d orbitals hold 9.36 electrons, and dxy + dx²−y² − (dxz + dyz)/2 − dz² is +0.24, with z along the axis of Vzz. These counts move charge from anions to cations, so they compare only between sites with like neighbours, and to about 0.03 electron. A positive imbalance makes Vzz more positive, but uneven p orbitals, which aren't counted, often outweigh it.", "The isomer shift is against a source in Pt, from the density at the nucleus by a straight line that is fitted to the measured shifts of 12 sites. It misses those by nearly a fifth of their range, so the shift isn't given as a value."]}, "run_times": {"this_property": ["r²SCAN+rVV10 single point with electric field gradients (22 atoms, 60 k-points): 38 s on 4 vCPUs (Intel Xeon).", "r²SCAN+rVV10 single point (22 atoms, 60 k-points): 42 s on 16 vCPUs (Intel Xeon).", "Together these used 14 vCPU-minutes."]}}